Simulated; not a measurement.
{"formula": "C12H12F4O8Zn", "space_group": "P-1", "property": "Seebeck coefficient against doping and temperature", "of": {"carriers": "electrons"}, "method": {"name": "Boltzmann equation at a constant relaxation time, on HSE06's bands with spin–orbit coupling, as our own script fitted them to its levels and r²SCAN's", "program": "The DFT code and BoltzTraP2 26.3.1", "known_error": "In our only tests with gaps over 1 eV in r²SCAN, on three oxides and TiCoSb, whose gaps reach 2.2 eV, it fell short of all 14 measured coefficients, typically by a third. Our checks add no k-points between the lines that a note describes, so a value can occasionally be off by several times what they show, above all where many bands cross near an edge, as in a supercell."}, "notes": ["Each mass is that of one parabolic band with as many electrons and the same conductivity or Seebeck coefficient.", "While one sign of carrier conducts, the coefficient depends on how the relaxation time changes with energy, and not on its length. The second set of values has scattering in proportion to the density of states, which in doped crystals missed measurements by more, nearly always falling short, and sometimes had the wrong sign.", "The highest power factor is sought among the dopings of 10¹⁷ to 10²¹ per cm³ that give the coefficient the carriers' own sign, and leave the Fermi level within 0.5 eV of the gap.", "Doping only moves the Fermi level in the static crystal's bands, which is crude at 10²¹ per cm³. Phonon drag and polarons are left out, and whether the crystal can be so doped or so heated isn't calculated.", "The remaining notes are on the crystal's structure and ground state.", "The gap in r²SCAN+rVV10 is typically 20 to 30% too narrow, by our tests."], "caution": "Some of these results are doubtful; see the notes after them.", "structure": {"cell": {"a": 4.99, "b": 8.788, "c": 9.176, "alpha": 116.73, "beta": 97.67, "gamma": 93.47}, "sites": [["Zn", "1a", 0, 0, 0], ["H", "2i", 0.0239, 0.2919, 0.7872], ["H", "2i", 0.1002, 0.0764, 0.6997], ["H", "2i", 0.0939, 0.2974, 0.043], ["H", "2i", 0.3904, 0.7977, 0.1329], ["H", "2i", 0.3979, 0.9267, 0.3489], ["H", "2i", 0.4829, 0.0779, 0.1873], ["C", "2i", 0.0056, 0.1718, 0.7955], ["C", "2i", 0.1961, 0.6723, 0.7674], ["C", "2i", 0.2906, 0.8941, 0.2245], ["C", "2i", 0.3505, 0.583, 0.6289], ["C", "2i", 0.3704, 0.6362, 0.5087], ["C", "2i", 0.4835, 0.4443, 0.6169], ["O", "2i", 0.0459, 0.5819, 0.8042], ["O", "2i", 0.1554, 0.197, 0.9521], ["O", "2i", 0.2333, 0.8362, 0.8364], ["O", "2i", 0.2976, 0.0452, 0.2013], ["F", "2i", 0.2401, 0.7651, 0.5091], ["F", "2i", 0.4839, 0.3909, 0.7318]], "relaxed_in": "r²SCAN+rVV10", "starting_structure": "a measured one from the Crystallography Open Database"}, "values": {"net_doping_per_cm3": [1e+18, 1e+19, 1e+20, 1e+21], "seebeck_coefficient_microvolt_per_K": {"300 K": [-663, -465, -268, -75], "600 K": [-707, -508, -309, -101], "900 K": [-721, -522, -323, -111]}, "seebeck_coefficient_with_scattering_by_density_of_states_microvolt_per_K": {"300 K": [-641, -443, -252, -92], "600 K": [-710, -511, -313, -111], "900 K": [-725, -526, -327, -116]}, "seebeck_coefficient_by_axis_microvolt_per_K": {"best conducting": {"300 K": [-674, -476, -279, -82], "600 K": [-714, -516, -316, -107], "900 K": [-726, -527, -327, -115]}, "second": {"300 K": [-620, -421, -222, -7], "600 K": [-657, -459, -259, -44], "900 K": [-678, -480, -280, -67]}, "third": {"300 K": [-598, -400, -201, null], "600 K": [-649, -450, -251, null], "900 K": [null, null, null, null]}}, "conductivity_over_relaxation_time_1e18_per_ohm_m_s": {"300 K": [0.007, 0.07, 0.68, 5.5], "600 K": [0.0054, 0.054, 0.53, 4.5], "900 K": [0.0044, 0.044, 0.43, 3.6]}, "conductivity_over_relaxation_time_by_axis_1e18_per_ohm_m_s": {"best conducting": {"300 K": [0.017, 0.17, 1.7, 15], "600 K": [0.014, 0.14, 1.4, 12], "900 K": [0.012, 0.12, 1.2, 9.9]}, "second": {"300 K": [0.0035, 0.035, 0.32, 1.4], "600 K": [0.0018, 0.018, 0.17, 0.98], "900 K": [0.0012, 0.012, 0.11, 0.72]}, "third": {"300 K": [0.00066, 0.0065, 0.058, null], "600 K": [0.00031, 0.0031, 0.029, null], "900 K": [null, null, null, null]}}, "fermi_level_above_the_conduction_band_bottom_eV": {"300 K": [-0.14, -0.08, -0.02, 0.07], "600 K": [-0.33, -0.21, -0.09, 0.06], "900 K": [-0.54, -0.36, -0.17, 0.04]}, "conductivity_mass_in_electron_masses": {"300 K": [4.0, 4.0, 4.1, 5.1], "600 K": [5.2, 5.2, 5.3, 6.3], "900 K": [6.5, 6.5, 6.6, 7.9]}, "seebeck_mass_in_electron_masses": {"300 K": [3.7, 3.7, 3.6, 2.6], "600 K": [2.6, 2.6, 2.5, 1.8], "900 K": [1.9, 1.9, 1.9, 1.4]}, "highest_power_factor_over_relaxation_time_1e10_W_per_m_K2_s": {"300 K": 6.0, "600 K": 7.1, "900 K": 6.4}, "doping_at_that_power_factor_per_cm3": {"300 K": 3e+20, "600 K": 4e+20, "900 K": 4e+20}, "seebeck_coefficient_at_that_power_factor_microvolt_per_K": {"300 K": -181, "600 K": -194, "900 K": -200}, "gap_of_these_bands_eV": 4.33}, "ground_state": {"method": "r²SCAN+rVV10", "program": "dft", "energy_above_hull_meV_per_atom": 269, "magnetic_order": "none"}, "notes_on_the_results": {"notes": ["The bands are r²SCAN's, corrected by a fit to HSE06's own levels at 38 k-points. Near the edges the fit misses a point that is left out of it by about 4 meV, on average.", "The bands have a gap of 4.33 eV, against a gap of 3.43 eV in r²SCAN with spin–orbit coupling.", "Within 0.3 eV of their bottom, the conduction bands have minima at the zone-boundary point k = (0.5, −0.5, 0) (one valley). Here k is in the reciprocal axes of the conventional cell. Valleys with a barrier of under 15 meV between them count as one. Where two bands cross, the interpolation can make the crossing look like a valley.", "The sums count the calculated bands' states within 1.2 eV of the band edges, with BoltzTraP2's limit on the Fermi function's argument (fd._FD_XMAX) set to 60. For the second set, our script finds the mean squared velocity at each energy in bins of 0.005 meV, on up to eight randomly shifted k-meshes.", "BoltzTraP2 interpolated the bands from 868 k-points that symmetry leaves distinct, and misses further points near the edges by about 1 meV. The crystal's lattice planes lie up to 8.1 Å apart, so each k-point near a band edge was put on a line of 16 across the zone, at right angles to those planes. As a check, the sums were repeated with lines of half as many, and with a Fourier series that is smoother from one line to the next, each time with other random shifts. That changes the given tables of Seebeck coefficients and conductivities by 1% or less, with a coefficient's size taken as at least 86 μV/K and at most 500. The values along an axis are null wherever it conducts under 2% as well as the best, since the fit's errors of a few meV can exceed the bands' own dispersion along it.", "The values without an axis are for grains of all orientations side by side. In so low a symmetry the axes are the conductivity's principal ones, which are found anew at each doping and temperature. It can conduct under 5% as well along the third as it does at best, so the coefficient there is of little use.", "The remaining notes are on the crystal's structure and ground state.", "Its volume ends 6% smaller than in the measured structure from which it began. The calculation leaves out thermal and zero-point expansion."]}, "run_times": {"this_property": ["r²SCAN single point, 2 runs (37 atoms): 7 s (36 k-points) and 16 s (112 k-points) on 16 vCPUs (AMD EPYC).", "r²SCAN single point with band energies, 2 runs (37 atoms, 36 k-points): 9 s (bands at 46 k-points) and 20 s (bands at 148 k-points) on 16 vCPUs (AMD EPYC).", "r²SCAN+SOC single point with band energies, 5 runs (37 atoms, 36 k-points): from 22 s (bands at 10 k-points) to 66 s (bands at 58 k-points) on 16 vCPUs (Intel Xeon), summing to 3.4 min.", "Gaussian-process model of a hybrid's correction to the bands, 3 runs: 1 s each on 4 vCPUs (Intel Xeon), summing to 3 s.", "HSE06+SOC single point with band energies, 2 runs (37 atoms, 12 k-points, light settings): 1.9 min (bands at 12 k-points) and 2.0 min (bands at 18 k-points) on 32 vCPUs (Intel Xeon).", "r²SCAN+SOC single point with band energies, 7 runs (37 atoms, 36 k-points, bands at 104 k-points): 68 s to 8.6 min each on 16 vCPUs (Intel Xeon), summing to 21 min.", "BoltzTraP2, band interpolation and Boltzmann transport, 3 runs (37 atoms, 6 bands): from 13 s (436 irreducible k-points) to 21 s (868 irreducible k-points) on 4 vCPUs (AMD EPYC), summing to 51 s.", "BoltzTraP2, band interpolation and search for valleys (37 atoms, 6 bands, 146 irreducible k-points): 3 s on 4 vCPUs (AMD EPYC).", "Together these used 8.8 vCPU-hours."]}}